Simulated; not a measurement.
{"formula": "Y2TiIr3", "space_group": "P6_3/mmc", "property": "electric field gradients and quadrupole couplings", "method": {"name": "r²SCAN", "program": "dft", "known_error": "These runs use's own PAW data, which differ from the ground state's."}, "notes": ["The gradients are for atoms at rest. Vzz is the tensor's principal value of largest size. A coupling is the size of eQVzz/h, for the isotope's tabulated quadrupole moment Q (Stone, IAEA, INDC(NDS)-0833, 2021).", "Spin–orbit coupling is left out, which can move the gradients at and beside Ir. In our tests it moved some heavy elements' by next to nothing, and Bi's in Bi₂Se₃ by over half."], "caution": "Some of these results are doubtful; see the notes after them.", "structure": {"cell": {"a": 5.6, "c": 8.049}, "sites": [["Y", "4f", "1/3", "2/3", 0.0607], ["Ti", "2a", 0, 0, 0], ["Ir", "6h", 0.8299, 0.6598, 0.25]], "relaxed_in": "r²SCAN", "starting_structure": "a guess, made by putting other elements into another crystal's structure, and relaxing or resizing it with learned potentials"}, "values": {"sites": {"Y": {"Vzz_1e21_V_per_m2": 4.68, "asymmetry": 0.0}, "Ti": {"Vzz_1e21_V_per_m2": -5.78, "asymmetry": 0.0, "isotope": "49Ti", "quadrupole_coupling_size_MHz": 34.5, "highest_NQR_line_MHz": 7.4}, "Ir": {"Vzz_1e21_V_per_m2": 31.3, "asymmetry": 0.31, "Vzz_axis": "along c", "isotope": "191Ir", "quadrupole_coupling_size_MHz": 618, "highest_NQR_line_MHz": 314}}}, "ground_state": {"method": "r²SCAN", "program": "dft", "energy_above_hull_meV_per_atom": 0, "magnetic_order": "none"}, "notes_on_the_results": {"notes": ["By Löwdin's projections in the DFT code, Ir's d orbitals hold 8.03 electrons, and dxy + dx²−y² − (dxz + dyz)/2 − dz² is −0.08, with z along the axis of Vzz. These counts move charge from anions to cations, so they compare only between sites with like neighbours, and to about 0.03 electron. A positive imbalance makes Vzz more positive, but uneven p orbitals, which aren't counted, often outweigh it.", "The gradient at Ir is less sure than the known error says.", "At Y and Ti, a coarser mesh of k-points may change the gradient by up to a quarter, or by 0.04 × 10²¹ V/m² where it is small."]}, "run_times": {"this_property": ["r²SCAN single point with electric field gradients (12 atoms, 1,152 k-points): 44 s on 4 vCPUs (Intel Xeon).", "r²SCAN single point with electric field gradients on a coarser k-mesh as a check (12 atoms, 486 k-points): 26 s on 4 vCPUs (Intel Xeon).", "r²SCAN single point (12 atoms, 486 k-points): 32 s on 4 vCPUs (AMD EPYC).", "Together these used 6.8 vCPU-minutes."]}}